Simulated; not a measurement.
{"formula": "ScRhF6", "space_group": "R-3", "property": "relaxed structure and formation energy", "method": {"name": "r²SCAN", "program": "dft", "known_error": "On oxides and halides in our tests, it missed measured formation enthalpies by 0.07 eV per atom and volumes by 1% on average. Its competing phases and elements may have used any of our builds. Put on one zero, their energies agreed within 0.13 meV per atom in nine of ten, but about one magnetic run in fifty ended in another state."}, "notes": ["A learned potential took the relaxation's first steps, and DFT finished it. No distortion of lower symmetry was looked for, except any that an order of spins or orbitals brings, so the crystal may be unstable against one.", "The hull is built from a list of measured and predicted phases of these elements, in the same method. Most of those were relaxed by a learned potential and then loosely by DFT, which in a few left the potential's cell as it was.", "In our tests the cohesive energies of 22 transition metals missed by 0.4 eV per atom on average, and a compound carries its elements' errors in proportion.", "The formation energy is relative to hcp Sc (ferromagnetic in r²SCAN, unlike the real metal; the moments lower that metal by about 40 meV per Sc atom), fcc Rh and F₂ molecules.", "Our list of phases has no other structure of this formula, so none was compared.", "In our tests on compounds of Rh, Ir, Pd, Pt or Au with oxygen or a halogen, the gap in r²SCAN was typically 30 to 50% narrower than HSE06's, which may itself be too wide."], "structure": {"cell": {"a": 5.125, "c": 13.944}, "sites": [["Sc", "3a", 0, 0, 0], ["Rh", "3b", 0, 0, 0.5], ["F", "18f", 0.0053, 0.3717, 0.2494]], "relaxed_in": "r²SCAN", "before_relaxation": {"source": "a calculated one, made by putting other elements into a structure from the Materials Project or the Crystallography Open Database and relaxing it with the learned potential PET-OMat", "space_group": "R-3", "cell": {"a": 5.275, "c": 13.935}, "sites": [["Sc", "3a", 0, 0, 0], ["Rh", "3b", 0, 0, 0.5], ["F", "18f", 0.0053, 0.3838, 0.2494]]}}, "values": {"formation_energy_eV_per_atom": -3.011, "energy_above_hull_meV_per_atom": 22, "cohesive_energy_eV_per_atom": 4.85, "band_gap_eV": 2.42, "gap_is_direct": false, "least_direct_gap_eV": 2.43, "density_g_per_cm3": 4.11, "volume_Å3_per_atom": 13.22, "magnetic_order": "none", "dimensions_of_bonding": 3, "is_polar": false, "nearest_neighbours_Å": {"Rh–F": 1.97, "Sc–F": 2.02}, "neighbours": {"Sc": "6 F at 2.02 Å [ScF₆ octahedron]", "Rh": "6 F at 1.97 Å [RhF₆ octahedron]", "F": "1 Rh at 1.97 Å and 1 Sc at 2.02 Å (Rh–F–Sc 141°)"}, "shortest_distances_of_other_pairs_Å": {"Sc–Rh": 3.76}, "lowest_mixture_of_other_formulas": [{"formula": "RhF3", "space_group": "R-3c", "share_of_atoms": 0.5, "formation_energy_eV_per_atom": -1.811, "structure_is_from": "the Materials Project"}, {"formula": "ScF3", "space_group": "Pm-3m", "share_of_atoms": 0.5, "formation_energy_eV_per_atom": -4.256, "structure_is_from": "the Materials Project"}], "energy_above_that_mixture_meV_per_atom": 22}, "notes_on_the_results": {"notes": ["Through its 6 F, Sc shares corners with 6 Rh. Through its 6 F, Rh shares corners with 6 Sc.", "No moments survive from a start with parallel spins.", "The band gap is indirect, from the zone-boundary point k = (0, 0, 1.5) to the zone-boundary point k = (0, 0.5, 1). The least direct gap lies at the zone-boundary point k = (0, 0.5, 1). Here k is in the reciprocal axes of the conventional cell."]}, "run_times": {"relaxation_and_ground_state": ["r²SCAN single point, 2 runs (8 atoms): 6 s (98 k-points, spin-polarised) and 8 s (432 k-points) on 4 vCPUs (AMD EPYC).", "r²SCAN relaxation (8 atoms, 98 k-points, 6 steps): 8 s on 4 vCPUs (AMD EPYC).", "r²SCAN single point with band energies, 3 runs (8 atoms, 98 k-points): from 5 s (bands at 15 k-points) to 11 s (bands at 92 k-points) on 4 vCPUs (AMD EPYC), summing to 23 s.", "Together these used 3.0 vCPU-minutes."]}}